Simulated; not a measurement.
{"formula": "MgHgSe2", "space_group": "Pmn2_1", "property": "infrared spectrum", "method": {"name": "r²SCAN+rVV10, from the harmonic vibrations at Γ and the Born charges, with the response to a field in r²SCAN", "program": "our DFT code", "known_error": "In our tests of r²SCAN on 200 measured infrared and Raman lines of 41 crystals, half of the frequencies were within 1.6% and nine in ten within 7%, soft ones worst, but no intensity was compared with a measurement."}, "notes": ["By symmetry, the optical modes are 4A2, seen in Raman spectra alone; and 7A1 + 3B1 + 7B2, seen in both Raman and infrared spectra.", "Only a few kinds of bond are examined in naming a mode's motion, so it may also stretch others.", "The lines are at their harmonic, transverse frequencies. Stability away from Γ wasn't calculated. Intensities are areas, averaged over directions and for a mole of the formula as it's written. A relative one has the largest as 100, and is null where symmetry forbids the line. Brackets give the direction of the field that is absorbed. Only the main shares of the kinetic energy are given.", "The values leave out spin–orbit coupling.", "The remaining notes are on the crystal's structure and ground state.", "Without spin–orbit coupling, a narrow gap in r²SCAN+rVV10 of a compound of Sb, Te, Hg or Tl can be too wide as well as too narrow."], "caution": "Some of these results are doubtful; see the notes after them.", "structure": {"cell": {"a": 4.28, "b": 8.49, "c": 6.04}, "sites": [["Mg", "2a", 0, 0.1226, 0], ["Hg", "2a", 0, 0.6329, 0.0058], ["Se", "2a", 0, 0.3696, 0.2439], ["Se", "2a", 0, 0.8865, 0.266]], "relaxed_in": "r²SCAN+rVV10", "starting_structure": "a calculated one from the Alexandria database"}, "values": {"infrared_active_lines": 17, "strongest_line_cm-1": 277, "its_intensity_km_per_mol": 234, "total_intensity_km_per_mol": 981, "highest_polar_longitudinal_frequency_cm-1": 315, "lines": [{"frequency_cm-1": 18, "symmetry": "A2", "relative_intensity": null, "raman_active": true, "kinetic_energy": "Hg 85%"}, {"frequency_cm-1": 25, "symmetry": "A1 (∥ c)", "relative_intensity": 0, "raman_active": true, "kinetic_energy": "Hg 78%, Se 19%"}, {"frequency_cm-1": 35, "symmetry": "B1 (∥ a)", "relative_intensity": 3, "raman_active": true, "kinetic_energy": "Se 55%, Hg 28%, Mg 17%"}, {"frequency_cm-1": 50, "symmetry": "B2 (∥ b)", "relative_intensity": 1, "raman_active": true, "kinetic_energy": "Hg 70%, Se 24%"}, {"frequency_cm-1": 64, "symmetry": "A1 (∥ c)", "relative_intensity": 7, "raman_active": true, "kinetic_energy": "Se 54%, Hg 28%, Mg 18%"}, {"frequency_cm-1": 65, "symmetry": "A2", "relative_intensity": null, "raman_active": true, "kinetic_energy": "Se 76%, Mg 24%"}, {"frequency_cm-1": 100, "symmetry": "B2 (∥ b)", "relative_intensity": 11, "raman_active": true, "kinetic_energy": "Hg 51%, Se 42%"}, {"frequency_cm-1": 125, "symmetry": "A1 (∥ c)", "relative_intensity": 4, "raman_active": true, "kinetic_energy": "Se 72%, Hg 16%"}, {"frequency_cm-1": 137, "symmetry": "B1 (∥ a)", "relative_intensity": 51, "raman_active": true, "kinetic_energy": "Se 80%, Hg 20%", "motion": "stretches Hg–Se"}, {"frequency_cm-1": 153, "symmetry": "B2 (∥ b)", "relative_intensity": 27, "raman_active": true, "kinetic_energy": "Se 82%, Hg 16%", "motion": "stretches Hg–Se"}, {"frequency_cm-1": 159, "symmetry": "A2", "relative_intensity": null, "raman_active": true, "kinetic_energy": "Se 85%", "motion": "stretches Hg–Se"}, {"frequency_cm-1": 161, "symmetry": "A1 (∥ c)", "relative_intensity": 9, "raman_active": true, "kinetic_energy": "Se 88%", "motion": "stretches Hg–Se"}, {"frequency_cm-1": 162, "symmetry": "B2 (∥ b)", "relative_intensity": 2, "raman_active": true, "kinetic_energy": "Se 84%", "motion": "stretches Hg–Se"}, {"frequency_cm-1": 163, "symmetry": "A1 (∥ c)", "relative_intensity": 27, "raman_active": true, "kinetic_energy": "Se 83%", "motion": "stretches Hg–Se"}, {"frequency_cm-1": 172, "symmetry": "B2 (∥ b)", "relative_intensity": 0, "raman_active": true, "kinetic_energy": "Se 100%", "motion": "stretches Hg–Se"}, {"frequency_cm-1": 270, "symmetry": "A1 (∥ c)", "relative_intensity": 9, "raman_active": true, "kinetic_energy": "Mg 77%, Se 23%", "motion": "stretches Mg–Se"}, {"frequency_cm-1": 277, "symmetry": "B2 (∥ b)", "relative_intensity": 100, "raman_active": true, "kinetic_energy": "Mg 81%, Se 18%", "motion": "stretches Mg–Se"}, {"frequency_cm-1": 278, "symmetry": "A2", "relative_intensity": null, "raman_active": true, "kinetic_energy": "Mg 76%, Se 24%", "motion": "stretches Mg–Se"}, {"frequency_cm-1": 284, "symmetry": "B1 (∥ a)", "relative_intensity": 79, "raman_active": true, "kinetic_energy": "Mg 76%, Se 24%", "motion": "stretches Mg–Se"}, {"frequency_cm-1": 287, "symmetry": "A1 (∥ c)", "relative_intensity": 85, "raman_active": true, "kinetic_energy": "Mg 80%, Se 20%", "motion": "stretches Mg–Se"}, {"frequency_cm-1": 299, "symmetry": "B2 (∥ b)", "relative_intensity": 3, "raman_active": true, "kinetic_energy": "Mg 92%", "motion": "stretches Mg–Se"}]}, "ground_state": {"method": "r²SCAN+rVV10", "program": "our DFT code", "energy_above_hull_meV_per_atom": 35, "magnetic_order": "none"}, "repeats": [{"of": "the infrared spectrum", "report": ["Where the record gives no value, any figure that this repeat has for it isn't a value either.", "The force constants were calculated again, by displacements in VASP with r²SCAN+rVV10, on the first calculation's structure, with no atom relaxed again. The highest mode lies at 299 cm⁻¹. The line at 277 cm⁻¹ moves to 277. The strengths weren't repeated, so the choice of the strongest line is the first calculation's. In r²SCAN+rVV10 the least direct gap is only 0.89 eV, and under 1 eV VASP's response needs more k-points than we give it time for.", "A value that rests on strengths which weren't repeated (here the strength of the strongest infrared line; the strength per volume of all the infrared lines; the share of the strongest infrared line in the strength of all) isn't checked by this."], "run_times": {"this_calculation": ["Our DFT code, r²SCAN+rVV10 finite-difference Γ-point phonons with their ground state (8 atoms, 384 k-points): 3.2 min on 16 vCPUs (AMD EPYC)."]}}], "notes_on_the_results": {"notes": ["The second strongest line, at 287 cm⁻¹, is 85% as strong as the strongest, so a small error could make them change places.", "The Born charges, as means over directions and each element's atoms, are 1.98 for Mg, 2.63 for Hg and −2.30 for Se.", "The lowest vibration at Γ, at 18 cm⁻¹, is too near zero to tell whether the crystal would distort."]}, "run_times": {"this_property": ["Our DFT code, r²SCAN+rVV10 finite-difference Γ-point phonons with their ground state (8 atoms, 108 k-points): 7 s on one H100 GPU.", "Our DFT code, r²SCAN DFPT permittivity and Born charges with their ground state (8 atoms, 108 k-points, 256-point k-mesh for the density and further k-points of its own for the field's response): 4.6 min on 4 vCPUs (Intel Xeon Platinum 8488C).", "Together these used 18 vCPU-minutes and 7 s of an H100."]}}